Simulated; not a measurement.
{"material": "amorphous Al₈₃Sc₁₇ oxynitride with 18% N", "family": "amorphous high-κ oxides", "design": {"base": "Al", "second": "Sc", "second_percent": 17, "third": null, "third_percent": 0, "fourth": null, "fourth_percent": 0, "nitrogen": 18}, "nominal_atomic_percent": {"Al": 34.93, "N": 10.42, "O": 47.49, "Sc": 7.15}, "method": "One cell of this glass, which learned potentials quenched from the melt and DFT then relaxed. One cell's values scatter about the glass's. Springs kept the hot anions from pairing. So fast a quench leaves more disorder than a real glass has, and the composition may really crystallise or unmix. VASP then calculated the cells in r²SCAN+rVV10 at one k-point, without spin. A cell counts as relaxed if no force is over 0.15 eV/Å. A learned potential proposes how the ions follow a strain or a field, and directions in which it slides are pinned. That can leave one cell's modulus a fifth too high. The moduli are Voigt's averages, an upper bound. Neighbours are counted within 1.32 times the cation's usual distance to its three nearest anions, and their means are over the cations. The mean bond length averages each kind of bond's median. The formation energy is from the elements' crystals and molecules, whose runs had their own cutoff and k-meshes, with no correction. The electrons' responses are plain r²SCAN's. The spectrum is of independent electrons on a finer mesh, with the empty bands raised by HSE06's shift. Tauc's line is fitted where α is 30,000 to 200,000 per cm, and no gap is given where it ends well below the cells' lowest transitions. The index is at 633 nm, from ε∞ in a finite field, with that spectrum's dispersion.", "check_against_measurements": {"summary": "Against measurements on dense films and bulk glasses of oxides and oxynitrides, this method's mean error, and its root-mean-square error in a change, were: density 1% low and 5% (45 cases); Young's modulus 18% low and 21% (29 cases); index 1% high and 3% (34 cases); dielectric constant κ 3% low and 37% (76 cases); Tauc gap 13% low and 23% (31 cases, and 1 with no value). Over amorphous materials of all sorts, they were 1% high and 2% for 50 bond lengths, and 1% high and 13% for 53 coordination numbers. No formation energy or thermal conductivity was compared.", "properties": {"density": {"bar": "met", "least_change_taken_as_resolved": "12%"}, "Young's modulus": {"bar": "missed, with an error in a change of 21% (23% among films), against a bar of 11% and 64% for predicting no change", "least_change_taken_as_resolved": "26%"}, "refractive index": {"bar": "missed, with an error in a change of 4.1% among films, against a bar of 3.5% and 19% for predicting no change", "least_change_taken_as_resolved": "7%"}, "dielectric constant κ": {"bar": "missed, with an error in a change of 37% (45% among films), against a bar of 15% and 90% for predicting no change", "least_change_taken_as_resolved": "57%"}, "Tauc gap": {"bar": "missed, with an error in a change of 23%, against a bar of 9% and 39% for predicting no change", "least_change_taken_as_resolved": "26%"}, "mean bond length": {"bar": "missed, with an error in a change of 2.7% among films, against a bar of 2% and 22% for predicting no change", "least_change_taken_as_resolved": "4%"}, "mean coordination number": {"bar": "missed, with an error in a change of 13% (15% among films), against a bar of 10% and 69% for predicting no change", "least_change_taken_as_resolved": "17%"}}}, "atoms_in_the_cell": {"Al": 35, "N": 11, "O": 48, "Sc": 8}, "density_g_per_cm3": 3.255, "youngs_modulus_gpa": 155.142, "mean_coordination": 4.674, "mean_bond_length_angstrom": 1.903, "formation_energy_ev_per_atom": -2.943, "static_dielectric_constant": 11.3, "refractive_index": 1.85, "tauc_gap_ev": 4.944, "bulk_modulus_gpa": 111.246, "shear_modulus_gpa": 61.197, "electronic_dielectric_constant": 3.343, "hse06_gap_between_levels_at_gamma_ev": 4.261, "failures": [], "structure_from_the_learned_potential": {"cubic_cell_side_angstrom": 10.429, "positions_angstrom": {"Al": [[7.32, 10.112, 9.795], [1.349, 8.482, 5.358], [8.546, 6.107, 1.206], [3.548, 2.452, 3.034], [4.831, 4.498, 7.157], [4.468, 9.432, 8.719], [5.81, 1.123, 1.385], [7.335, 5.972, 6.584], [1.01, 1.624, 1.413], [8.778, 8.389, 4.996], [10.226, 7.411, 2.641], [7.275, 8.859, 2.283], [9.251, 9.281, 7.683], [4.179, 8.079, 3.498], [9.292, 4.541, 8.989], [2.526, 2.166, 5.791], [2.479, 6.159, 1.878], [3.088, 6.919, 6.959], [8.026, 0.547, 4.991], [10.085, 1.343, 9.371], [8.509, 2.498, 0.982], [9.904, 2.568, 5.717], [3.027, 3.735, 0.421], [10.373, 6.429, 6.571], [6.445, 3.148, 3.5], [4.74, 8.654, 0.834], [6.457, 9.132, 6.808], [5.282, 0.76, 4.587], [6.891, 2.845, 6.542], [4.362, 1.936, 8.76], [0.194, 4.136, 2.863], [8.657, 5.256, 4.132], [10.035, 10.244, 3.508], [3.52, 9.771, 6.04], [4.235, 6.417, 9.585]], "N": [[3.523, 8.584, 7.451], [0.007, 8.508, 4.116], [8.123, 9.608, 6.273], [8.722, 6.51, 5.479], [9.581, 5.674, 2.628], [6.35, 9.799, 0.944], [10.123, 2.758, 1.78], [6.684, 1.876, 4.935], [0.26, 5.344, 7.948], [8.132, 9.746, 3.601], [6.907, 2.516, 1.851]], "O": [[4.198, 5.872, 6.13], [2.283, 2.796, 4.187], [5.583, 2.805, 7.782], [0.997, 2.47, 6.574], [3.553, 0.603, 8.028], [3.618, 9.657, 10.235], [1.704, 10.052, 6.173], [3.633, 9.073, 2.188], [8.568, 2.628, 6.827], [1.096, 0.755, 10.281], [5.879, 7.78, 2.822], [3.288, 3.623, 6.553], [8.268, 8.752, 9.096], [8.126, 3.671, 10.104], [3.758, 6.351, 3.282], [1.622, 6.671, 5.833], [6.118, 10.099, 8.34], [2.813, 6.166, 8.561], [3.084, 8.566, 4.754], [1.266, 7.474, 1.672], [5.293, 5.216, 8.82], [1.748, 4.99, 3.066], [5.323, 7.886, 9.588], [0.877, 0.119, 2.346], [3.774, 1.03, 5.395], [6.404, 4.527, 6.187], [9.705, 1.115, 4.706], [8.662, 7.864, 1.709], [10.4, 8.165, 6.959], [4.751, 1.112, 2.896], [9.439, 6.018, 10.153], [8.524, 1.001, 10.224], [4.682, 3.735, 3.591], [2.634, 2.408, 1.529], [6.549, 7.417, 7.197], [7.968, 5.452, 8.128], [1.955, 5.123, 0.45], [1.214, 8.478, 9.605], [9.799, 3.914, 4.546], [3.124, 3.129, 9.228], [6.85, 5.903, 0.717], [7.047, 4.832, 3.547], [5.283, 1.825, 10.255], [10.413, 3.04, 9.123], [10.217, 0.217, 8.079], [4.57, 4.353, 0.995], [5.397, 9.62, 5.435], [3.905, 6.876, 0.842]], "Sc": [[3.091, 4.864, 4.638], [6.161, 3.794, 10.242], [0.958, 6.516, 9.633], [1.738, 9.903, 8.266], [5.495, 5.668, 2.321], [7.186, 6.955, 9.193], [1.552, 3.787, 8.027], [1.924, 9.337, 0.918]]}}, "structure_relaxed_by_dft": {"cubic_cell_side_angstrom": 10.433, "positions_angstrom": {"Al": [[7.329, 10.121, 9.796], [1.342, 8.494, 5.365], [8.546, 6.098, 1.209], [3.542, 2.443, 3.048], [4.834, 4.496, 7.158], [4.472, 9.436, 8.717], [5.809, 1.123, 1.384], [7.335, 5.972, 6.584], [1.018, 1.62, 1.415], [8.768, 8.396, 4.978], [10.225, 7.411, 2.64], [7.279, 8.866, 2.285], [9.265, 9.287, 7.679], [4.176, 8.084, 3.497], [9.293, 4.544, 8.989], [2.523, 2.163, 5.802], [2.477, 6.158, 1.871], [3.082, 6.912, 6.956], [8.032, 0.552, 4.998], [10.097, 1.354, 9.366], [8.513, 2.5, 0.987], [9.914, 2.563, 5.733], [3.025, 3.734, 0.426], [10.375, 6.434, 6.565], [6.441, 3.148, 3.503], [4.74, 8.659, 0.828], [6.466, 9.132, 6.815], [5.282, 0.759, 4.593], [6.893, 2.842, 6.547], [4.36, 1.937, 8.767], [0.201, 4.122, 2.877], [8.663, 5.25, 4.132], [10.038, 10.257, 3.508], [3.524, 9.77, 6.035], [4.233, 6.42, 9.581]], "N": [[3.532, 8.577, 7.449], [0.002, 8.513, 4.115], [8.132, 9.609, 6.272], [8.724, 6.519, 5.474], [9.591, 5.664, 2.628], [6.355, 9.801, 0.941], [10.127, 2.747, 1.789], [6.688, 1.877, 4.934], [0.253, 5.349, 7.949], [8.14, 9.761, 3.603], [6.908, 2.519, 1.849]], "O": [[4.198, 5.868, 6.126], [2.272, 2.795, 4.196], [5.577, 2.8, 7.778], [1.001, 2.475, 6.593], [3.552, 0.604, 8.033], [3.618, 9.658, 10.229], [1.711, 10.063, 6.176], [3.634, 9.073, 2.184], [8.57, 2.624, 6.842], [1.102, 0.764, 10.28], [5.882, 7.791, 2.832], [3.294, 3.622, 6.555], [8.275, 8.761, 9.091], [8.131, 3.683, 10.118], [3.758, 6.355, 3.273], [1.625, 6.671, 5.829], [6.123, 10.098, 8.345], [2.806, 6.153, 8.557], [3.08, 8.567, 4.753], [1.26, 7.47, 1.668], [5.29, 5.218, 8.818], [1.753, 4.991, 3.064], [5.332, 7.885, 9.596], [0.88, 0.113, 2.345], [3.771, 1.029, 5.393], [6.406, 4.524, 6.19], [9.714, 1.116, 4.719], [8.656, 7.855, 1.717], [10.423, 8.169, 6.967], [4.759, 1.116, 2.902], [9.428, 6.033, 10.151], [8.53, 1.01, 10.215], [4.676, 3.733, 3.594], [2.638, 2.41, 1.538], [6.557, 7.419, 7.201], [7.968, 5.453, 8.128], [1.946, 5.117, 0.447], [1.221, 8.485, 9.613], [9.808, 3.916, 4.565], [3.132, 3.132, 9.236], [6.846, 5.9, 0.718], [7.048, 4.836, 3.54], [5.284, 1.829, 10.261], [10.422, 3.054, 9.126], [10.229, 0.219, 8.082], [4.563, 4.376, 0.994], [5.403, 9.627, 5.448], [3.874, 6.895, 0.824]], "Sc": [[3.089, 4.869, 4.636], [6.163, 3.802, 10.249], [0.952, 6.529, 9.645], [1.746, 9.906, 8.268], [5.5, 5.67, 2.324], [7.2, 6.957, 9.199], [1.566, 3.809, 8.036], [1.929, 9.334, 0.923]]}}, "run_times": ["melt and quench on the learned potential PET-MAD-S 1.6 (with VASP's single points, to correct its pressure), 6 runs (100 to 102 atoms): 5,392 to 9,258 s each on 4 vCPUs (AMD EPYC).", "r²SCAN+rVV10 relaxation in VASP, 6 runs (100 to 102 atoms): 224 to 802 s each on 16 vCPUs (AMD EPYC, Intel Xeon).", "r²SCAN response to a field in VASP, 4 runs (100 to 102 atoms): 989 to 1,575 s each on 16 vCPUs (AMD EPYC).", "r²SCAN+rVV10 force constants in VASP, 4 runs (100 to 102 atoms): 423 to 850 s each on 16 vCPUs (AMD EPYC, Intel Xeon).", "r²SCAN+rVV10 elastic constants in VASP, 6 runs (100 to 102 atoms): 674 to 1,337 s each on 16 vCPUs (AMD EPYC).", "HSE06 levels in VASP, 4 runs (100 to 102 atoms): 120 to 250 s each on 16 vCPUs (AMD EPYC, Intel Xeon).", "r²SCAN optical spectrum in VASP, 4 runs (100 to 102 atoms): 521 to 801 s each on 16 vCPUs (AMD EPYC)."]}